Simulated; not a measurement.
{"formula": "CrPd4PtP", "space_group": "P4/mmm", "property": "relaxed structure and formation energy", "method": {"name": "r²SCAN", "program": "dft", "known_error": "On magnetic metals in our tests, it missed measured formation enthalpies by 0.08 eV per atom and volumes by 2% on average. Its competing phases and elements may have used any of our builds. Put on one zero, their energies agreed within 0.13 meV per atom in nine of ten, but about one magnetic run in fifty ended in another state."}, "notes": ["A learned potential took the relaxation's first steps, and DFT finished it. No distortion of lower symmetry was looked for, except any that an order of spins or orbitals brings, so the crystal may be unstable against one.", "The values with spin–orbit coupling rest on a further run, with no atom moved and the spins started along c. All the others leave it out.", "The hull is built from a list of measured and predicted phases of these elements, in the same method. Most of those were relaxed by a learned potential and then loosely by DFT, which in a few left the potential's cell as it was.", "In our tests the cohesive energies of 22 transition metals missed by 0.4 eV per atom on average, and a compound carries its elements' errors in proportion.", "The states at the Fermi level are averaged over about 0.1 eV.", "Our list of phases has no other structure of this formula, so none was compared.", "r²SCAN puts the magnetic metals Cr, Fe and Co too low in energy beside many of their compounds, so one that has been made can seem unstable, most of all where that element is among its competing phases. In our tests, the formation energies of CoSb, Co₂P, Zr₂Co, HfCo₂, FeGe, FeSi and Cr₃Si lay about 0.1 to 0.2 eV per atom above measured ones, but those of Pt's alloys with Cr or Fe (CrPt₃, FePt, FePt₃ and Fe₃Pt) lay about as far below.", "r²SCAN can give a metal moments that are too large, or that the real one lacks, and can choose the wrong order."], "values": {"formation_energy_eV_per_atom": -0.409, "energy_above_hull_meV_per_atom": 31, "cohesive_energy_eV_per_atom": 4.55, "band_gap_eV": 0.0, "states_at_fermi_level_per_eV_per_atom": 0.43, "unenhanced_sommerfeld_coefficient_mJ_per_K2_per_mol_of_atoms": 1.02, "density_g_per_cm3": 11.2, "volume_Å3_per_atom": 14.9, "magnetic_order": "ferromagnetic", "kind_of_order_is_decided_in_this_method": true, "net_moment_μB_per_formula_unit": 3.6, "formation_energy_with_spin_orbit_eV_per_atom": -0.4, "band_gap_with_spin_orbit_eV": 0.0, "states_at_fermi_level_with_spin_orbit_per_eV_per_atom": 0.46, "dimensions_of_bonding": 3, "is_polar": false, "nearest_neighbours_Å": {"Pd–P": 2.41, "Cr–Pt": 2.75}, "neighbours": {"Cr": "4 Pt at 2.75 Å and 8 Pd at 2.81 Å [cuboctahedron]", "Pd": "2 P at 2.41 Å (108° apart), 5 Pd (4 at 2.75 and 1 at 2.83 Å), 2 Cr at 2.81 Å and 2 Pt at 2.81 Å", "Pt": "4 Cr at 2.75 Å and 8 Pd at 2.81 Å [cuboctahedron]", "P": "8 Pd at 2.41 Å [PPd₈ cube]"}, "shortest_distances_of_other_pairs_Å": {"Cr–Cr": 3.89, "Pt–Pt": 3.89}, "lowest_mixture_of_other_formulas": [{"formula": "Pd3P", "space_group": "Pnma", "share_of_atoms": 0.381, "formation_energy_eV_per_atom": -0.509, "structure_is_from": "the Materials Project"}, {"formula": "Pd6P", "space_group": "P2_1/c", "share_of_atoms": 0.333, "formation_energy_eV_per_atom": -0.331, "structure_is_from": "the Materials Project"}, {"formula": "CrPt", "space_group": "P4/mmm", "share_of_atoms": 0.286, "formation_energy_eV_per_atom": -0.477, "structure_is_from": "the Materials Project"}], "energy_above_that_mixture_meV_per_atom": 31}, "structure": {"cell": {"a": 3.889, "c": 6.898}, "sites": [["Cr", "1a", 0, 0, 0], ["Pd", "4i", 0, 0.5, 0.2947], ["Pt", "1c", 0.5, 0.5, 0], ["P", "1d", 0.5, 0.5, 0.5]], "relaxed_in": "r²SCAN", "before_relaxation": {"source": "a calculated one from the Open Quantum Materials Database", "space_group": "P4/mmm", "cell": {"a": 3.925, "c": 6.92}, "sites": [["Cr", "1a", 0, 0, 0], ["Pd", "4i", 0, 0.5, 0.293], ["Pt", "1c", 0.5, 0.5, 0], ["P", "1d", 0.5, 0.5, 0.5]]}}, "notes_on_the_results": {"notes": ["The formation energy is relative to antiferromagnetic bcc Cr, fcc Pd (ferromagnetic in r²SCAN, unlike the real metal; the moments lower that metal by about 10 meV per Pd atom), fcc Pt and black P (measured enthalpies usually start from red P or else from white P, which lies higher)."]}, "run_times": {"relaxation_and_ground_state": ["The learned potential PET-OMat, first guess at the structure, which DFT may not use (7 atoms): 8 s on 4 vCPUs (Intel Xeon).", "r²SCAN single point, 10 runs (spin-polarised): from 8 s (7 atoms, 96 k-points) to 24 s (7 atoms, 1,024 k-points) on 4 vCPUs (AMD EPYC), summing to 2.7 min.", "r²SCAN single point, 4 runs (spin-polarised): from 10 s (14 atoms, 216 k-points, light settings) to 18 s (14 atoms, 512 k-points) on 16 vCPUs (AMD EPYC), summing to 56 s.", "r²SCAN relaxation, 4 runs (spin-polarised): from 9 s (7 atoms, 384 k-points, 4 steps) to 16 s (14 atoms, 200 k-points, 5 steps) on 16 vCPUs (AMD EPYC), summing to 50 s.", "r²SCAN single point with band energies (7 atoms, 1,024 k-points, bands at 205 k-points, spin-polarised): 17 s on 16 vCPUs (AMD EPYC).", "r²SCAN single point with density of states (7 atoms, 216 k-points, 1,728-point k-mesh for the density of states, spin-polarised): 10 s on 16 vCPUs (AMD EPYC).", "r²SCAN+SOC single point with density of states (7 atoms, 216 k-points, 1,728-point k-mesh for the density of states): 23 s on 16 vCPUs (AMD EPYC).", "Together these used 53 vCPU-minutes."]}}